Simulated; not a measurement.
{"formula": "HfVF6", "space_group": "Fm-3m", "property": "lattice thermal conductivity", "of": {"temperature_K": 300}, "method": {"name": "the phonons' Boltzmann equation by relaxation times, with three-phonon and isotope scattering but none by spins, and wave-like tunnelling between branches, on forces from r²SCAN+U", "program": "The DFT code and phono3py 4.13, with our own scripts for the force constants", "known_error": "In our tests near 300 K, some in PBEsol, crystals that were too anharmonic for this method or had imaginary modes came out at 0.3 to 4 times the measured value."}, "notes": ["Wavevectors q are in the reciprocal axes of the conventional cell.", "The values leave out spin–orbit coupling.", "The remaining notes are on the crystal's structure and ground state.", "In our tests on five chlorides and bromides, the gap in r²SCAN with a U was up to 1.5 eV too narrow. We have tested no fluoride, whose gap may be several eV too narrow.", "r²SCAN+U can choose the wrong magnetic order, or give one to a crystal that really has none."], "caution": "Some of these results are doubtful; see the notes after them.", "structure": {"cell": {"a": 8.143}, "sites": [["Hf", "4a", 0, 0, 0], ["V", "4b", 0.5, 0.5, 0.5], ["F", "24e", 0.2456, 0, 0]], "relaxed_in": "r²SCAN+U (U = 1 eV on V)", "starting_structure": "a measured one from the Crystallography Open Database"}, "values": {"conductivity_W_per_m_K": null}, "ground_state": {"method": "r²SCAN+U", "program": "dft", "energy_above_hull_meV_per_atom": 0, "magnetic_order": "antiferromagnetic"}, "notes_on_the_results": {"notes": ["The conductivity isn't settled, since the fitted force constants give imaginary phonons, among them one of 15i cm⁻¹ at q = (1/2, 0, 0) (in the Brillouin zone of Fm-3m), moving the atoms mostly across the wavevector, with 100% of its kinetic energy on F, so the crystal may be unstable at 0 K in this method, though the error from the fit or the k-points can be as large in a soft mode.", "With the imaginary modes simply left out, phono3py gives 2.4 W/(m K) at 300 K, as a mean over directions. That is by relaxation times and tunnelling, and without four-phonon scattering. It may be far off, and counts as no value. In our test in DFT, five real crystals with modes of up to 110i cm⁻¹ came out at 0.3 to 1.9 times their measured conductivities.", "The forces are those of the antiferromagnetic state that was calculated, at 0 K. Its spins then have less symmetry than the crystal, so the fit averages the force constants over their domains, and misses the harmonic forces by 1.3%. Heat that the spins carry is left out, and so is their scattering of phonons. That scattering would lower the lattice's part, above all where the spins are disordered. In our test at 300 K, MnF₂, MnO and MnTe, and NiO and Fe₂O₃ with a U, came out at 0.7 to 1.4 times their measured conductivities, but Cr₂O₃ at 3.4 times.", "Its harmonic spectrum, by frozen waves, leaves it unsettled whether any mode is imaginary. The lowest came out at 15i cm⁻¹ at Γ."]}, "run_times": {"this_property": ["Drawing of randomly displaced supercells: 1 s on 4 vCPUs (AMD EPYC).", "r²SCAN+U single point, 36 runs (spin-polarised): from 15 s (48 atoms, 6 k-points) to 97 s (80 atoms, 2×2×2 k-mesh) on 16 vCPUs (AMD EPYC), summing to 19 min.", "PBEsol+U single point, 2 runs (16 atoms, spin-polarised): 9 s (36 k-points) and 14 s (150 k-points) on 4 vCPUs (AMD EPYC).", "PBEsol+U relaxation (16 atoms, 36 k-points, spin-polarised, 4 steps): 12 s on 4 vCPUs (AMD EPYC).", "PBEsol+U single point with band energies, 2 runs (16 atoms, 150 k-points, spin-polarised): 9 s (bands at 56 k-points) and 10 s (bands at 65 k-points) on 16 vCPUs (AMD EPYC).", "PBEsol+U DFPT permittivity and Born charges with their ground state (16 atoms, 36 k-points, spin-polarised): 78 s on 16 vCPUs (AMD EPYC).", "phono3py, harmonic phonons, after a fit of force constants to given forces (8 atoms, 1,331 q-points): 12 s on 16 vCPUs (AMD EPYC).", "phono3py, phonon Boltzmann transport by relaxation times with three-phonon scattering, after a fit of force constants to given forces (8 atoms, 1,331 q-points): 41 s on 16 vCPUs (AMD EPYC).", "Together these used 5.8 vCPU-hours."]}}